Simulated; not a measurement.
{"formula": "NdSF", "space_group": "P4/nmm", "property": "Seebeck coefficient against doping and temperature", "of": {"carriers": "electrons"}, "method": {"name": "Boltzmann equation at a constant relaxation time, on HSE06's bands without spin–orbit coupling, as our own script fitted them to its levels and r²SCAN's", "program": "Our DFT code and BoltzTraP2 26.3.1", "known_error": "In our only tests with gaps over 1 eV in r²SCAN, on three oxides and TiCoSb, whose gaps reach 2.2 eV, it fell short of all 14 measured coefficients, typically by a third. Those tests were with spin–orbit coupling."}, "notes": ["BoltzTraP2 interpolated the bands from 224 k-points that symmetry leaves distinct, and misses further points near the edges by about 3 meV.", "Each mass is that of one parabolic band with as many electrons and the same conductivity or Seebeck coefficient.", "The values without an axis are for grains of all orientations side by side.", "While one sign of carrier conducts, the coefficient depends on how the relaxation time changes with energy, and not on its length. The second set of values has scattering in proportion to the density of states, which in doped crystals missed measurements by more, nearly always falling short, and sometimes had the wrong sign.", "The highest power factor is sought among the dopings of 10¹⁷ to 10²¹ per cm³ that give the coefficient the carriers' own sign, and leave the Fermi level within 0.5 eV of the gap.", "Doping only moves the Fermi level in the static crystal's bands, which is crude at 10²¹ per cm³. Phonon drag and polarons are left out, and whether the crystal can be so doped or so heated isn't calculated.", "The remaining notes are on the crystal's structure and ground state.", "Nd is calculated as trivalent, with its 4f electrons held in the core, so their moment and levels are left out. Its PAW file is pslibrary's, regenerated with an added f projector that was set by agreement with VASP.", "The gap in r²SCAN is typically 20 to 30% too narrow, by our tests."], "caution": "Some of these results are doubtful; see the notes after them.", "structure": {"origin_choice": 2, "cell": {"a": 3.946, "c": 6.935}, "sites": [["Nd", "2c", 0.25, 0.25, 0.2281], ["S", "2c", 0.25, 0.25, 0.6487], ["F", "2a", 0.75, 0.25, 0]], "relaxed_in": "r²SCAN", "starting_structure": "a measured one from the Crystallography Open Database"}, "values": {"net_doping_per_cm3": [1e+18, 1e+19, 1e+20, 1e+21], "seebeck_coefficient_microvolt_per_K": {"300 K": [-382, -194, -58, null], "600 K": [-472, -277, -108, null], "900 K": [-525, -328, -148, null]}, "seebeck_coefficient_with_scattering_by_density_of_states_microvolt_per_K": {"300 K": [-334, -153, -38, null], "600 K": [-425, -232, -76, null], "900 K": [-477, -282, -109, null]}, "seebeck_coefficient_by_axis_microvolt_per_K": {"a": {"300 K": [-382, -194, -58, null], "600 K": [-472, -277, -108, null], "900 K": [-525, -329, -148, null]}, "c": {"300 K": [-382, -194, -58, null], "600 K": [-472, -277, -108, null], "900 K": [-524, -327, -145, null]}}, "conductivity_over_relaxation_time_1e18_per_ohm_m_s": {"300 K": [0.074, 0.74, 7.2, null], "600 K": [0.073, 0.73, 7.1, null], "900 K": [0.072, 0.71, 7.0, null]}, "conductivity_over_relaxation_time_by_axis_1e18_per_ohm_m_s": {"a": {"300 K": [0.095, 0.95, 9.2, null], "600 K": [0.094, 0.93, 9.1, null], "900 K": [0.092, 0.92, 9.0, null]}, "c": {"300 K": [0.032, 0.32, 3.1, null], "600 K": [0.031, 0.31, 3.1, null], "900 K": [0.031, 0.31, 3.0, null]}}, "fermi_level_above_the_conduction_band_bottom_eV": {"300 K": [-0.05, 0.02, 0.18, null], "600 K": [-0.15, -0.03, 0.17, null], "900 K": [-0.28, -0.09, 0.15, null]}, "conductivity_mass_in_electron_masses": {"300 K": [0.38, 0.38, 0.39, null], "600 K": [0.39, 0.39, 0.4, null], "900 K": [0.39, 0.39, 0.4, null]}, "seebeck_mass_in_electron_masses": {"300 K": [0.42, 0.42, 0.43, null], "600 K": [0.42, 0.42, 0.43, null], "900 K": [0.43, 0.43, 0.43, null]}, "highest_power_factor_over_relaxation_time_1e10_W_per_m_K2_s": {"300 K": 3.0, "600 K": 8.5, "900 K": 15}, "doping_at_that_power_factor_per_cm3": {"300 K": 2e+19, "600 K": 7e+19, "900 K": 1e+20}, "seebeck_coefficient_at_that_power_factor_microvolt_per_K": {"300 K": -131, "600 K": -132, "900 K": -132}, "gap_of_these_bands_eV": 2.15}, "ground_state": {"method": "r²SCAN", "program": "our DFT code", "energy_above_hull_meV_per_atom": 0, "magnetic_order_without_4f_moments": "none"}, "notes_on_the_results": {"notes": ["The bands are r²SCAN's, corrected by a fit to HSE06's own levels at 60 k-points. Near the edges the fit misses a point that is left out of it by about 8 meV, on average.", "The bands have a gap of 2.15 eV, against a gap of 1.66 eV in r²SCAN. The 4f electrons of Nd are held in the core. That leaves out their moments, which would scatter the carriers, and their levels, which may lie in the gap and trap them.", "Within 0.3 eV of their bottom, the conduction bands have minima at Γ (one valley).", "These bands leave out spin–orbit coupling, which our DFT code can't give with the PAW files that we made to hold 4f in the core. It would change the coefficient wherever it splits or moves a band's edge. In VASP's r²SCAN, the bands have a gap of 1.59 eV with it, and a gap of 1.67 eV without.", "A null Seebeck coefficient at one doping is where the Fermi level would lie over 0.5 eV beyond the gap, which wasn't calculated."]}, "run_times": {"this_property": ["Our DFT code, r²SCAN single point with band energies, 8 runs (6 atoms, 96 k-points): from 7 s (bands at 50 k-points) to 9 s (bands at 12 k-points) on 4 vCPUs (Intel Xeon), summing to 66 s.", "Gaussian-process model of a hybrid's correction to the bands, 3 runs: 1 s each on 4 vCPUs (AMD EPYC), summing to 3 s.", "Our DFT code, HSE06 single point with band energies, 2 runs (6 atoms, 75 k-points, light settings): 68 s (bands at 20 k-points) and 3.0 min (bands at 28 k-points) on 16 vCPUs (Intel Xeon).", "BoltzTraP2, band interpolation and Boltzmann transport (6 atoms, 5 bands, 224 irreducible k-points): 14 s on 4 vCPUs (AMD EPYC).", "BoltzTraP2, band interpolation and search for valleys (6 atoms, 5 bands, 224 irreducible k-points): 11 s on 4 vCPUs (AMD EPYC).", "Together these used 73 vCPU-minutes."]}}